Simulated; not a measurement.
{"property": "core-level binding energies and their shifts (XPS)", "surface": "bare C54-TiSi₂(001)", "series": ["Core levels after adsorption of compounds of Co on bare C54-TiSi₂(001), changing the ligands", "Core levels after adsorption of the compounds MCp2 on bare C54-TiSi₂(001), changing the central atom M", "Core levels after adsorption of CoCp2 on bare silicides and aluminides, changing the compound"], "slab": "The slab was cut from the bulk crystal, with 4 atomic layers. The lowest 2 are held at the bulk's places. Here its cell has 32 Ti, 64 Si, Co, 10 C and 10 H in all, on 1.57 nm², which makes 0.64 of the added species per nm². This four-layer slab takes a slight (2×1) distortion, which is calculated and not a measured one. The clean face is metastable, as a rearranged form of a slab of 96 atoms lies about 1.1 eV lower in r²SCAN+rVV10.", "definition": "A binding energy is the energy that takes one electron out of that atom's core shell, with the other electrons relaxed and the nuclei held, as in the main line of an X-ray photoelectron spectrum (XPS). It counts from the Fermi level. For a shift from a gas, the clean face's work function is added. A shift is this line less the other, so that a positive one is a higher binding energy. Its initial-state part is the change in the depth of the shell's Kohn–Sham level without a hole, and its final-state part is the rest, which is negative where the hole is better screened. Satellites, multiplets and vibrations are left out.", "method": "Plane-wave PAW DFT in VASP 6.6.1, in r²SCAN, RPBE and PBEsol, all on that one structure, with a cutoff of 450 eV, real-space projectors, Gaussian smearing of 0.15 eV, a Γ-centred 3×3 mesh, and the Coulomb kernel cut off across the vacuum. The PAW files are Ti_sv, Si_GW, Co, C and H. Each energy is the difference of two self-consistent total energies, with and without the hole (ΔSCF). The hole is spherical and has no spin, and the rest of the core is frozen. The runs have no spin. The electron goes to the Fermi level. Our own classical correction, for a charge and its mirror image with the calculated dipole, takes out the repulsion of the hole's periodic images. Charges are Bader's, from critic2, and count the hole's own. They're only a rough guide to a shift, since a hole makes its atom's basin swell, and the border between two atoms of one element moves easily. So a species' gain of Bader electrons overstates what the hole draws from the slab, most of all where its atom is bonded to the surface. A bond here is a distance within about 0.4 Å of the sum of two covalent radii.", "scale": "The calculation gives only differences, so each functional is made to match one measured line of each element, which no shift depends on: Co 2p3/2 at 778.06 eV from the Fermi level in CoTe₂ (as given by Shelke et al., 2025); C 1s at 290.84 eV in CH4 gas (as given by Wang and Chong, 2025); Ti 2p3/2 at 453.8 eV from the Fermi level in titanium (as given by the X-Ray Data Booklet); Si 2p3/2 at 107.1 eV in SiH4 gas (our estimate from the 107.3 eV that Ozaki et al., 2016 give for Si 2p, which we take for the doublet's centre).", "known_errors": "Our lab check was on faces of metals, clean and with atoms or small molecules. r²SCAN missed 19 measured shifts of the substrate's own top atoms by 0.07 eV on average, or 20% of their mean size (RPBE by 0.06 eV and PBEsol by 0.06 eV), and by 0.1 at most, and had the right sign in 15 of the 15 of 0.2 eV or more. It missed 34 binding energies by 0.20 eV on average, or 0.05% (RPBE by 0.26 eV and PBEsol by 0.27 eV), and by 0.7 at most. In a change of those from one species or surface to another it missed by 0.29 eV, or 23% of the changes' mean size. That met our own marks. It had no case like this one, with such a species on this sort of substrate, so these values' errors may be larger. A transition metal's own line in a compound is less sure: r²SCAN missed 6 measured shifts of Ti, Cr, Fe and Co between gases by 0.45 eV on average, or 18% (HSE06 by 0.30 eV). The scale of Co and Ti is set in a metallic crystal, and carries over to other materials less well. On such scales r²SCAN's binding energies of gases were off from measurements by -0.1 to +0.1 eV for Sn, -1.2 to -0.3 eV for Ti, -1.1 to -0.3 eV for Cr, +0.3 to +0.4 eV for Fe and +0.2 to +0.9 eV for Co (at most 0.3%), and no other element was tested. A distance between such a line and another element's has that error too, and shifts between like compounds should be surer. On the molecules by which we chose the PAW files, r²SCAN's shifts differed on average from those of all-electron PySCF, whose whole core relaxes, by 0.04 eV for Co (5%; 2 molecules; 0.17 eV in the final-state part alone), 0.05 eV for C (1%; 10 molecules; 0.03 eV in the final-state part alone), 0.09 eV for Ti (3%; 3 molecules; 0.10 eV in the final-state part alone) and 0.18 eV for Si (7%; 6 molecules; 0.11 eV in the final-state part alone). In tests on Al, Cu or Ru, a line moved by 0.02 eV on average and 0.07 at most with the holes twice as far apart, at the same coverage (6 holes, in PBEsol); by 0.01 eV on average and 0.02 at most with a finer k-mesh (6 holes, in PBEsol); by 0.04 eV on average and 0.14 at most with a cutoff of 600 eV and exact projectors (6 holes, in r²SCAN). At the top of a tall species the holes' distance moved one by 0.11 eV. No thicker slab of a metal was tested. No shift of a surface species from a free molecule was checked against measurements, and such a one also has the error of the face's vacuum level. The lines are for this coverage, and include the field of the species in the other cells. In three PBEsol tests outside metals, a quarter of the coverage moved a line by 0.14 to 0.37 eV, or 14 to 27% of the species' change to the vacuum level. A line also depends on its structure: bonds 0.02 Å shorter moved one molecule's Hf 4f by 0.22 eV.", "doubts_on_the_structure": ["It counts as whole, but has 7 Co–C bonds stretched by over 18%, and so has gone part of the way to a reaction."], "substrate": {"about": "Its own lines are of a hole in a supercell of 108 atoms of the bulk crystal, at the slab's calculated lattice. The scales' crystals have lattices of their own, so even a pure metal's line can differ a little from the one that sets its scale.", "binding_energy_eV": {"Ti 2p3/2": {"r²SCAN": 453.35, "RPBE": 453.39, "PBEsol": 453.36}, "Si 2p3/2": {"r²SCAN": 98.97, "RPBE": 99.08, "PBEsol": 99.16}}, "clean_face's_work_function_eV": {"r²SCAN": 3.76, "RPBE": 3.66, "PBEsol": 3.84}, "work_function_with_the_species_in_r²SCAN_eV": 3.72}, "lines": [{"line": "Co 2p3/2", "atom": "Co1", "which_is": "Co in CoCp2, bonded to H and 2 C, and to 2 Si and Ti of the surface", "atoms_like_it_with_itself": 1, "bond_lengths_ang": {"H": [1.78], "C": [2.0, 2.16], "surface Si": [2.17, 2.18], "surface Ti": [2.54]}, "height_over_the_clean_face's_outermost_heavy_atom_ang": 1.5, "binding_energy_eV": {"r²SCAN": 778.09, "RPBE": 778.12, "PBEsol": 778.14}, "shifts": [{"from": "free CoCp(CO)2's Co bonded to 7 C", "eV": {"r²SCAN": -4.62, "RPBE": -4.55, "PBEsol": -4.45}, "initial-state_part_in_r²SCAN_eV": -1.41, "final-state_part_in_r²SCAN_eV": -3.21}], "in_r²SCAN": {"bader_charge_without_and_with_the_hole_e": [-0.39, -0.27], "species'_gain_of_bader_electrons_with_the_hole": 0.85, "correction_for_the_hole's_images_already_included_eV": 0.0}}, {"line": "C 1s", "atom": "C2", "which_is": "C in CoCp2, bonded to H, 2 C and Co, and to Ti of the surface", "atoms_like_it_with_itself": 1, "bond_lengths_ang": {"H": [1.11], "C": [1.45, 1.45], "Co": [2.0], "surface Ti": [2.45]}, "height_over_the_clean_face's_outermost_heavy_atom_ang": 2.4, "binding_energy_eV": {"r²SCAN": 284.29, "RPBE": 284.29, "PBEsol": 284.38}, "shifts": [{"from": "free CH4's C bonded to 4 H", "eV": {"r²SCAN": -2.79, "RPBE": -2.89, "PBEsol": -2.61}, "initial-state_part_in_r²SCAN_eV": 0.99, "final-state_part_in_r²SCAN_eV": -3.78}], "in_r²SCAN": {"bader_charge_without_and_with_the_hole_e": [-0.32, -1.25], "species'_gain_of_bader_electrons_with_the_hole": 0.68, "correction_for_the_hole's_images_already_included_eV": -0.01}}, {"line": "C 1s", "atom": "C3", "which_is": "C in CoCp2, bonded to H, 2 C and Co, and to Ti of the surface", "atoms_like_it_with_itself": 1, "bond_lengths_ang": {"H": [1.11], "C": [1.43, 1.43], "Co": [2.16], "surface Ti": [2.33]}, "height_over_the_clean_face's_outermost_heavy_atom_ang": 2.6, "binding_energy_eV": {"r²SCAN": 284.61, "RPBE": 284.59, "PBEsol": 284.69}, "shifts": [{"from": "free CH4's C bonded to 4 H", "eV": {"r²SCAN": -2.47, "RPBE": -2.59, "PBEsol": -2.3}, "initial-state_part_in_r²SCAN_eV": 1.46, "final-state_part_in_r²SCAN_eV": -3.93}], "in_r²SCAN": {"bader_charge_without_and_with_the_hole_e": [-0.22, -1.27], "species'_gain_of_bader_electrons_with_the_hole": 0.75, "correction_for_the_hole's_images_already_included_eV": -0.01}}, {"line": "C 1s", "atom": "C4", "which_is": "C in CoCp2, bonded to H and 2 C, and to Ti of the surface", "atoms_like_it_with_itself": 4, "bond_lengths_ang": {"H": [1.08], "C": [1.41, 1.43], "surface Ti": [2.39]}, "height_over_the_clean_face's_outermost_heavy_atom_ang": 2.7, "binding_energy_eV": {"r²SCAN": 284.37, "RPBE": 284.34, "PBEsol": 284.44}, "shifts": [{"from": "free CH4's C bonded to 4 H", "eV": {"r²SCAN": -2.71, "RPBE": -2.84, "PBEsol": -2.56}, "initial-state_part_in_r²SCAN_eV": 1.29, "final-state_part_in_r²SCAN_eV": -4.0}], "in_r²SCAN": {"bader_charge_without_and_with_the_hole_e": [-0.13, -1.27], "species'_gain_of_bader_electrons_with_the_hole": 0.74, "range_of_the_like_atoms'_initial-state_shifts_from_this_one_eV": [0.0, 0.13], "correction_for_the_hole's_images_already_included_eV": -0.01}}, {"line": "C 1s", "atom": "C5", "which_is": "C in CoCp2, bonded to H and 2 C", "atoms_like_it_with_itself": 4, "bond_lengths_ang": {"H": [1.08], "C": [1.4, 1.41]}, "height_over_the_clean_face's_outermost_heavy_atom_ang": 4.4, "doubt": "The hole draws much of an electron from the slab, although it lies over 4 Å above the surface. That state may be weak in a spectrum, whose main line would then lie higher.", "binding_energy_eV": {"r²SCAN": 283.74, "RPBE": 283.71, "PBEsol": 283.79}, "shifts": [{"from": "free CH4's C bonded to 4 H", "eV": {"r²SCAN": -3.34, "RPBE": -3.47, "PBEsol": -3.2}, "initial-state_part_in_r²SCAN_eV": 0.51, "final-state_part_in_r²SCAN_eV": -3.85}], "in_r²SCAN": {"bader_charge_without_and_with_the_hole_e": [-0.07, -1.24], "species'_gain_of_bader_electrons_with_the_hole": 0.72, "range_of_the_like_atoms'_initial-state_shifts_from_this_one_eV": [-0.05, 0.27], "correction_for_the_hole's_images_already_included_eV": -0.04}}, {"line": "Ti 2p3/2", "atom": "Ti6", "which_is": "surface Ti bonded to 8 Si, and to 5 C of the species", "atoms_like_it_with_itself": 1, "bond_lengths_ang": {"Si": "2.74 to 3.07", "species C": [2.33, 2.39, 2.4, 2.45, 2.46]}, "height_over_the_clean_face's_outermost_heavy_atom_ang": 0.5, "binding_energy_eV": {"r²SCAN": 454.4, "RPBE": 454.38, "PBEsol": 454.37}, "shifts": [{"from": "the substrate's own line", "eV": {"r²SCAN": 1.04, "RPBE": 0.99, "PBEsol": 1.01}, "initial-state_part_in_r²SCAN_eV": 1.41, "final-state_part_in_r²SCAN_eV": -0.37}], "in_r²SCAN": {"bader_charge_without_and_with_the_hole_e": [1.42, 1.03], "correction_for_the_hole's_images_already_included_eV": 0.0}}, {"line": "Si 2p3/2", "atom": "Si7", "which_is": "surface Si bonded to 2 Si and 4 Ti, and to Co of the species", "atoms_like_it_with_itself": 2, "bond_lengths_ang": {"Si": [2.5, 2.52], "Ti": [2.59, 2.71, 2.86, 2.86], "species Co": [2.18]}, "height_over_the_clean_face's_outermost_heavy_atom_ang": 0.0, "binding_energy_eV": {"r²SCAN": 99.06, "RPBE": 99.16, "PBEsol": 99.27}, "shifts": [{"from": "the substrate's own line", "eV": {"r²SCAN": 0.08, "RPBE": 0.09, "PBEsol": 0.11}, "initial-state_part_in_r²SCAN_eV": 0.1, "final-state_part_in_r²SCAN_eV": -0.02}], "in_r²SCAN": {"bader_charge_without_and_with_the_hole_e": [-0.2, -0.96], "range_of_the_like_atoms'_initial-state_shifts_from_this_one_eV": [0.0, 0.06], "correction_for_the_hole's_images_already_included_eV": 0.0}}, {"line": "Ti 2p3/2", "atom": "Ti8", "which_is": "surface Ti bonded to H and 8 Si, and to C and Co of the species", "atoms_like_it_with_itself": 1, "bond_lengths_ang": {"H": [2.07], "Si": "2.55 to 2.94", "species C": [2.45], "species Co": [2.54]}, "height_over_the_clean_face's_outermost_heavy_atom_ang": 0.0, "binding_energy_eV": {"r²SCAN": 453.91, "RPBE": 453.91, "PBEsol": 453.88}, "shifts": [{"from": "the substrate's own line", "eV": {"r²SCAN": 0.55, "RPBE": 0.52, "PBEsol": 0.52}, "initial-state_part_in_r²SCAN_eV": 0.82, "final-state_part_in_r²SCAN_eV": -0.27}], "in_r²SCAN": {"bader_charge_without_and_with_the_hole_e": [1.31, 0.9], "correction_for_the_hole's_images_already_included_eV": 0.0}}], "agreement_of_the_functionals": {"shifts_whose_sign_they_agree_on": 7, "shifts_whose_sign_they_disagree_on": 0, "other_shifts_within_0.1_eV_of_zero_in_one_or_more": 1, "their_mean_span": "0.18 eV, or 8% of the shifts' mean size"}, "clean_face's_top_atoms'_binding_energies_in_r²SCAN_eV": ["Si bonded to 2 Si and 4 Ti, 0.1 Å deep: 99.04", "Ti bonded to 8 Si, 0.1 Å deep: 453.74", "Ti bonded to 10 Si, 2.2 Å deep: 453.35", "Ti bonded to 10 Si, 2.1 Å deep: 453.68", "Si bonded to 2 Si and 5 Ti, 2.2 Å deep: 99.11"], "structure": {"about": "In Å, with z along the outward normal. The atoms with lines are numbered, and the rest of the species and the slab's nearest atoms follow.", "cell_ang": [[12.547, 0.0, 0.0], [-1.763, 12.492, 0.0], [0.0, 0.0, 22.0]], "atoms": ["Co1 0.00 0.00 0.00", "C2 -1.38 1.15 0.88", "C3 1.51 -1.07 1.11", "C4 1.34 -2.49 1.17", "C5 -1.17 0.02 2.89", "Ti6 2.13 -1.87 -0.99", "Si7 1.32 0.82 -1.53", "Ti8 -1.49 1.34 -1.55", "C 2.91 -0.81 1.03", "C 3.58 -2.05 0.99", "C 2.61 -3.08 1.08", "H 0.40 -3.00 1.32", "H 0.81 -0.34 1.55", "H 3.36 0.16 1.06", "H 4.65 -2.19 1.01", "H 2.82 -4.14 1.13", "C -0.35 1.17 2.96", "C -0.45 1.85 1.75", "C -1.79 -0.02 1.63", "H 0.29 1.43 3.78", "H 0.02 2.80 1.50", "H -2.15 1.76 0.36", "H -2.55 -0.72 1.31", "H -1.27 -0.73 3.66", "Si -0.83 -1.27 -1.55", "Si 1.59 -0.51 -3.63", "Si 3.83 0.59 -1.63", "Si -1.03 0.02 -3.69", "Ti 0.71 2.13 -3.68", "Si -2.01 2.64 -3.73", "Si -2.35 3.80 -1.61", "Si 4.76 -2.49 -1.65", "Si 2.95 -4.53 -1.54", "Ti 2.91 3.01 -1.61", "Si 0.38 -3.88 -1.59", "Si 0.21 3.61 -1.66", "Si -3.36 -0.86 -1.66", "Si 2.50 -3.05 -3.62", "Si -4.36 1.99 -1.64", "Si 3.37 1.66 -3.75", "Ti -3.82 0.59 -3.70", "Ti 4.30 -0.97 -3.66"]}, "run_times": ["the ground state of a slab in VASP, in PBEsol and then RPBE and then r²SCAN (117 atoms): 3,585 s on 16 vCPUs (AMD EPYC).", "a core hole of a slab in VASP, in PBEsol and then RPBE and then r²SCAN, 8 runs (117 atoms): 2,379 to 5,156 s each on 16 vCPUs (AMD EPYC, Intel Xeon)."]}